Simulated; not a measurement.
{"formula": "C15H17FN2O5", "space_group": "P2_1", "property": "orbital make-up of the electronic states", "method": {"name": "r²SCAN+rVV10, with Löwdin's projections of the states", "program": "our DFT code", "known_error": "In our tests on 61 crystals, our DFT code and VASP agreed within 0.05 eV on a centre and 1 point on a share nine times in ten, but another choice of orbitals often changes a share by 10 to 60% of itself, and typically moves a centre by 0.1 eV, or by 0.3 for an early metal's d and 0.7 for a metal's p."}, "notes": ["Our DFT code projects the states on free atoms' orbitals, made orthogonal by Löwdin's method, and our own script averages over energy, so counts and shares are approximate.", "A shell's centre is the mean energy of the middle 80% of its filled states, over all its element's atoms, and its marks are the means around their 10% and 90% points. Its count includes its share of the bonds, so a formally empty shell has one too.", "What a shell has below the lowest energy that is counted, as in the 2s bands of N, O and F, is left out, so its count can be short.", "Energies are from the valence-band top, and states are counted down to −12 eV. A shell may have gaps between its marks, so its centre is a mean and needn't be a level. Weight in a distant band can pull a mark far out, and the centre too.", "The shares of the highest filled and the lowest empty state are means over any states that are degenerate with them. Those within 0.3 eV can differ, since a flatter band nearby can outweigh that state.", "The rest of the states lies in shells that aren't named, such as most elements' outer s, or in no orbital, as between the atoms.", "The remaining notes are on the crystal's structure and ground state.", "In a crystal of molecules, the gap in r²SCAN+rVV10 was typically 35 to 45% narrower than by G₀W₀ in our tests."], "structure": {"cell": {"a": 6.111, "b": 8.772, "c": 13.764, "beta": 100.07}, "sites": [["C", "2a", 0.0128, 0, 0.3568], ["C", "2a", 0.0311, 0.5116, 0.1269], ["C", "2a", 0.041, 0.5289, 0.3275], ["C", "2a", 0.0594, 0.5518, 0.4363], ["C", "2a", 0.0865, 0.1315, 0.7361], ["C", "2a", 0.0911, 0.1244, 0.8372], ["C", "2a", 0.1379, 0.5753, 0.7285], ["C", "2a", 0.1553, 0.4056, 0.1874], ["C", "2a", 0.1597, 0.415, 0.2885], ["C", "2a", 0.2753, 0.6298, 0.4912], ["C", "2a", 0.3336, 0.6381, 0.6837], ["C", "2a", 0.3291, 0.544, 0.5891], ["C", "2a", 0.383, 0.8843, 0.1441], ["C", "2a", 0.4611, 0.6225, 0.9223], ["C", "2a", 0.4618, 0.5187, 0.8339], ["H", "2a", 0.0781, 0.1237, 0.5498], ["H", "2a", 0.0525, 0.6612, 0.7654], ["H", "2a", 0.1203, 0.9129, 0.3336], ["H", "2a", 0.1163, 0.0881, 0.399], ["H", "2a", 0.1807, 0.2189, 0.7062], ["H", "2a", 0.1843, 0.2068, 0.8863], ["H", "2a", 0.2481, 0.3179, 0.1571], ["H", "2a", 0.2575, 0.3334, 0.3367], ["H", "2a", 0.2519, 0.752, 0.4973], ["H", "2a", 0.2118, 0.9244, 0.1271], ["H", "2a", 0.3223, 0.7607, 0.669], ["H", "2a", 0.3508, 0.7198, 0.9022], ["H", "2a", 0.4046, 0.5597, 0.9817], ["H", "2a", 0.402, 0.8086, 0.2077], ["H", "2a", 0.3711, 0.1644, 0.0509], ["H", "2a", 0.4857, 0.4836, 0.5922], ["H", "2a", 0.4188, 0.8215, 0.0803], ["O", "2a", 0.0581, 0.4075, 0.4859], ["O", "2a", 0.2443, 0.4647, 0.7965], ["O", "2a", 0.4354, -0.0058, 0.562], ["O", "2a", 0.4702, 0.7131, 0.3715], ["O", "2a", 0.526, 0.6062, 0.7544], ["N", "2a", 0.148, 0.4312, 0.5876], ["N", "2a", 0.4545, 0.6118, 0.4306], ["F", "2a", 0.0299, 0.5045, 0.0287]], "relaxed_in": "r²SCAN+rVV10", "starting_structure": "a measured one from the Crystallography Open Database"}, "values": {"filled_shells": {"C 2p": {"electrons_per_atom": 2.7, "centre_eV": -5.09, "lower_mark_eV": -9.3, "upper_mark_eV": -1.5}, "H 1s": {"electrons_per_atom": 0.7, "centre_eV": -5.3, "lower_mark_eV": -9.3, "upper_mark_eV": -2.7}, "O 2p": {"electrons_per_atom": 4.4, "centre_eV": -4.03, "lower_mark_eV": -9.0, "upper_mark_eV": -1.1}, "N 2p": {"electrons_per_atom": 2.5, "centre_eV": -5.69, "lower_mark_eV": -9.3, "upper_mark_eV": -0.1}, "F 2p": {"electrons_per_atom": 5.2, "centre_eV": -5.86, "lower_mark_eV": -9.0, "upper_mark_eV": -3.1}}, "shares_within_0.3_eV_of_the_valence_band_top_percent": {"N 2p": 47, "O 2p": 22, "C 2p": 15, "H 1s": 8, "the rest": 8}, "shares_within_0.3_eV_of_the_conduction_band_bottom_percent": {"O 2p": 53, "N 2p": 38, "C 2p": 4, "H 1s": 1, "the rest": 4}, "shares_of_the_highest_filled_state_percent": {"N 2p": 48, "O 2p": 23, "C 2p": 13, "H 1s": 7, "the rest": 8}, "shares_of_the_lowest_empty_state_percent": {"O 2p": 52, "N 2p": 38, "C 2p": 5, "H 1s": 2, "the rest": 4}}, "ground_state": {"method": "r²SCAN+rVV10", "program": "our DFT code", "energy_above_hull_meV_per_atom": 368, "magnetic_order": "none"}, "notes_on_the_results": {"notes": ["The remaining notes are on the crystal's structure and ground state.", "Its volume ends 7% smaller than in the measured structure from which it began. The calculation leaves out thermal and zero-point expansion."]}, "run_times": {"this_property": ["Our DFT code, r²SCAN+rVV10 single point with density of states (80 atoms, 36 k-points, 252-point k-mesh for the density of states): 2.3 min on 16 vCPUs (AMD EPYC)."]}}